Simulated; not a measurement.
{"material": "Bi(0001) on NbB(111) (CrB structure)", "family": "metal films on borides", "design": {"metal": "Bi(0001)", "substrate": "NbB(111)"}, "interface": "Bi(0001) on NbB(111) (CrB structure)", "metal_structure": "α-arsenic", "model": "A clean film on a clean face, at 0 K. It is strained to a common cell with at least six of its atoms to a layer, and never to a smaller one or a multiple of that, even where the two lattices match, so it usually meets the face at many different sites. The work of adhesion is the work to part them, or twice the metal's surface energy if that is less. The contact angle follows from it by the Young–Dupré equation.", "method": "r²SCAN+rVV10 with PAW at 450 eV, in the DFT code. The learned potential PET-MAD searched for the face's reconstruction and the film's placing, and DFT relaxed the lowest that it found, with the ceramic's lower half held and the film's outer layers rigid. There is no dipole correction. Each material's crystal and surface energy, and an insulator's band edges, were calculated once beforehand, and aren't among this design's timed runs.", "check_against_measurements": {"summary": "The work of adhesion was compared with published wetting, mostly read at second hand (Samsonov 1973, Passerone 2006 and 2007, and others). Nearly all is of liquid drops, whose works were divided by 0.78, the median ratio of the liquids' measured tensions to the calculated surface energies. On 18 pairs, changes were 1.21 J/m² off, against 1.36 for predicting none. All 18 were calculated to wet fully, though 13 were measured at over 90°, perhaps on oxidised faces. Each value is then twice the metal's surface energy, whatever the substrate. With one disputed pair, Cu on TiB₂, the method is no better than predicting no change. The height is unchecked. Those pairs are all on TiB₂, ZrB₂ and HfB₂, so the other borides are unchecked, as are films of Sb, Bi and compounds.", "properties": {"work of adhesion": {"bar": "missed, with an error in a change of 1.21 J/m² where at most 0.45 was allowed, and 55% of signs right where 80% were needed", "least_change_taken_as_resolved": "1.3 J/m²"}}}, "warnings": ["There is no spin–orbit coupling, which weakens the bonds of metallic bismuth, and lowers the conduction edge of a compound of lead or bismuth."], "caution": "Some of these results are doubtful; see the notes after them.", "work_of_adhesion_J_per_m2": 0.62, "work_to_part_J_per_m2": 1.21, "work_to_part_before_sides_relax_J_per_m2": 1.68, "work_to_part_by_PET_MAD_J_per_m2": 1.06, "given_back_as_sides_relax_J_per_m2": {"film": 0.4, "ceramic": 0.08}, "contact_angle_degrees": 0, "metal_surface_energy_J_per_m2": 0.31, "ceramic_surface_energy_mean_of_both_faces_J_per_m2": 3.44, "first_layer_above_highest_ceramic_atom_angstrom": 2.28, "first_layer_to_nearest_ceramic_atom": {"Bi–B": {"least_angstrom": 2.5, "mean_angstrom": 3.1, "film_atoms": 7, "film_atoms_near_the_least": 2, "near_means_within_angstrom": 0.35}, "Bi–Nb": {"least_angstrom": 2.83, "mean_angstrom": 2.94, "film_atoms": 7, "film_atoms_near_the_least": 6, "near_means_within_angstrom": 0.35}}, "in_the_top_angstrom_of_a_cell_of_the_bare_face": "2 B and 2 Nb", "area_angstrom2": 123.6, "film_principal_strains": [0.0111, -0.0134], "angle_as_laid_between_film_shortest_in_plane_bond_and_face_shortest_repeat_degrees": 0.0, "k_mesh": [6, 1, 1], "crystals": ["NbB is indexed in Cmcm, with a = 3.293 Å, b = 8.729 Å, c = 3.163 Å, as DFT relaxed it. It started from the Crystallography Open Database's entry 1511254, which PET-MAD relaxed first.", "Bi is indexed in R-3m, with a = 4.521 Å, c = 12.034 Å, as DFT relaxed it. It started from the Crystallography Open Database's entry 9009658, which PET-MAD relaxed first."], "structure_relaxed_by_PET_MAD": {"cell_angstrom": [[1.162, 4.416, 0.0], [-25.665, 8.831, 0.0], [0.0, 0.0, 30.613]], "elements": ["B", "B", "B", "B", "B", "B", "Nb", "Nb", "Nb", "Nb", "Nb", "Nb", "Nb", "Nb", "Nb", "Nb", "Nb", "Nb", "B", "B", "B", "B", "B", "B", "B", "B", "B", "B", "B", "B", "Nb", "Nb", "Nb", "Nb", "Nb", "Nb", "Nb", "Nb", "Nb", "Nb", "Nb", "Nb", "B", "B", "B", "B", "B", "B", "B", "B", "B", "B", "B", "B", "Nb", "Nb", "Nb", "Nb", "Nb", "Nb", "Nb", "Nb", "Nb", "Nb", "Nb", "Nb", "B", "B", "B", "B", "B", "B", "B", "B", "B", "B", "B", "B", "Nb", "Nb", "Nb", "Nb", "Nb", "Nb", "Nb", "Nb", "Nb", "Nb", "Nb", "Nb", "B", "B", "B", "B", "B", "B", "Bi", "Bi", "Bi", "Bi", "Bi", "Bi", "Bi", "Bi", "Bi", "Bi", "Bi", "Bi", "Bi", "Bi", "Bi", "Bi", "Bi", "Bi", "Bi", "Bi", "Bi", "Bi", "Bi", "Bi", "Bi", "Bi", "Bi", "Bi", "Bi", "Bi", "Bi", "Bi", "Bi", "Bi", "Bi", "Bi", "Bi", "Bi", "Bi", "Bi", "Bi", "Bi"], "positions_angstrom": [[-3.428, 3.938, 5.5], [-8.093, 3.938, 5.5], [-11.595, 8.353, 5.5], [-16.26, 8.353, 5.5], [-20.925, 8.353, 5.5], [-24.428, 12.769, 5.5], [0.008, 1.892, 5.596], [-4.657, 1.892, 5.596], [-8.16, 6.308, 5.596], [-12.825, 6.308, 5.596], [-17.49, 6.308, 5.596], [-20.993, 10.724, 5.596], [-1.134, 4.568, 6.088], [-5.799, 4.568, 6.088], [-10.464, 4.568, 6.088], [-13.966, 8.984, 6.088], [-18.632, 8.984, 6.088], [-23.296, 8.984, 6.088], [-2.438, 2.542, 6.096], [-7.103, 2.542, 6.096], [-10.606, 6.957, 6.096], [-15.271, 6.957, 6.096], [-19.936, 6.957, 6.096], [-23.438, 11.373, 6.096], [-3.408, 1.652, 7.583], [-6.91, 6.068, 7.583], [-11.575, 6.068, 7.583], [-16.24, 6.068, 7.583], [-19.743, 10.483, 7.583], [-24.408, 10.483, 7.583], [-3.527, 4.048, 7.799], [-8.192, 4.048, 7.799], [-11.695, 8.464, 7.799], [-16.36, 8.464, 7.799], [-21.025, 8.464, 7.799], [-24.528, 12.88, 7.799], [-1.152, 2.288, 8.24], [-5.818, 2.288, 8.24], [-9.32, 6.704, 8.24], [-13.985, 6.704, 8.24], [-18.65, 6.704, 8.24], [-22.153, 11.119, 8.24], [-1.281, 4.683, 8.431], [-5.946, 4.683, 8.431], [-10.611, 4.683, 8.431], [-14.114, 9.098, 8.431], [-18.779, 9.098, 8.431], [-23.444, 9.098, 8.431], [-2.234, 3.785, 9.834], [-6.896, 3.784, 9.834], [-10.394, 8.195, 9.82], [-15.051, 8.192, 9.826], [-19.717, 8.192, 9.822], [-23.232, 12.611, 9.841], [-3.531, 1.763, 10.028], [-7.027, 6.179, 10.029], [-11.69, 6.176, 10.042], [-16.345, 6.176, 10.047], [-19.854, 10.591, 10.046], [-24.534, 10.597, 10.032], [0.018, 4.417, 10.436], [-4.642, 4.413, 10.435], [-9.298, 4.409, 10.43], [-12.796, 8.819, 10.451], [-17.458, 8.82, 10.446], [-22.138, 8.825, 10.455], [-1.279, 2.404, 10.662], [-5.94, 2.4, 10.661], [-9.431, 6.803, 10.651], [-14.08, 6.798, 10.683], [-18.744, 6.796, 10.675], [-22.252, 11.227, 10.674], [-2.227, 1.516, 12.091], [-5.712, 5.915, 12.111], [-10.361, 5.901, 12.093], [-15.023, 5.898, 12.11], [-18.528, 10.316, 12.089], [-23.186, 10.325, 11.974], [-2.396, 3.885, 12.197], [-7.039, 3.886, 12.201], [-10.524, 8.287, 12.178], [-15.197, 8.292, 12.176], [-19.856, 8.286, 12.175], [-23.372, 12.681, 12.228], [-0.032, 2.14, 12.666], [-4.675, 2.147, 12.661], [-8.172, 6.544, 12.668], [-12.849, 6.541, 12.806], [-17.522, 6.544, 12.809], [-20.993, 10.938, 12.771], [-0.095, 4.543, 12.726], [-4.736, 4.552, 12.734], [-9.39, 4.532, 12.734], [-12.946, 8.937, 12.735], [-17.606, 8.953, 12.726], [-22.267, 8.934, 12.751], [-36.536, 17.38, 15.003], [-33.36, 15.09, 15.523], [-29.051, 16.411, 15.38], [-26.019, 13.227, 15.273], [-22.444, 14.634, 14.543], [-18.88, 12.654, 14.999], [-41.304, 16.934, 14.974], [-38.753, 15.586, 16.129], [-34.065, 17.643, 17.089], [-30.842, 14.465, 17.057], [-26.632, 15.792, 17.164], [-23.484, 12.856, 17.206], [-19.918, 15.448, 16.316], [-42.369, 19.618, 16.086], [-38.985, 19.038, 19.489], [-35.816, 15.884, 19.489], [-31.486, 17.145, 19.489], [-28.317, 13.991, 19.489], [-23.987, 15.253, 19.489], [-20.818, 12.099, 19.489], [-17.65, 8.945, 19.489], [-36.485, 18.407, 21.102], [-33.317, 15.253, 21.102], [-28.986, 16.515, 21.102], [-25.818, 13.361, 21.102], [-21.487, 14.622, 21.102], [-18.319, 11.468, 21.102], [-40.816, 17.145, 21.102], [-38.316, 16.515, 23.5], [-33.985, 17.776, 23.5], [-30.817, 14.622, 23.5], [-26.486, 15.884, 23.5], [-23.318, 12.73, 23.5], [-18.988, 13.991, 23.5], [-41.484, 19.669, 23.5], [-38.985, 19.038, 25.113], [-35.816, 15.884, 25.113], [-31.486, 17.145, 25.113], [-28.317, 13.991, 25.113], [-23.987, 15.253, 25.113], [-20.818, 12.099, 25.113], [-17.65, 8.945, 25.113]]}, "structure_relaxed_by_DFT": {"cell_angstrom": [[1.162, 4.416, 0.0], [-25.665, 8.831, 0.0], [0.0, 0.0, 30.613]], "elements": ["B", "B", "B", "B", "B", "B", "Nb", "Nb", "Nb", "Nb", "Nb", "Nb", "Nb", "Nb", "Nb", "Nb", "Nb", "Nb", "B", "B", "B", "B", "B", "B", "B", "B", "B", "B", "B", "B", "Nb", "Nb", "Nb", "Nb", "Nb", "Nb", "Nb", "Nb", "Nb", "Nb", "Nb", "Nb", "B", "B", "B", "B", "B", "B", "B", "B", "B", "B", "B", "B", "Nb", "Nb", "Nb", "Nb", "Nb", "Nb", "Nb", "Nb", "Nb", "Nb", "Nb", "Nb", "B", "B", "B", "B", "B", "B", "B", "B", "B", "B", "B", "B", "Nb", "Nb", "Nb", "Nb", "Nb", "Nb", "Nb", "Nb", "Nb", "Nb", "Nb", "Nb", "B", "B", "B", "B", "B", "B", "Bi", "Bi", "Bi", "Bi", "Bi", "Bi", "Bi", "Bi", "Bi", "Bi", "Bi", "Bi", "Bi", "Bi", "Bi", "Bi", "Bi", "Bi", "Bi", "Bi", "Bi", "Bi", "Bi", "Bi", "Bi", "Bi", "Bi", "Bi", "Bi", "Bi", "Bi", "Bi", "Bi", "Bi", "Bi", "Bi", "Bi", "Bi", "Bi", "Bi", "Bi", "Bi"], "positions_angstrom": [[-3.428, 3.938, 5.5], [-8.093, 3.938, 5.5], [-11.595, 8.353, 5.5], [-16.26, 8.353, 5.5], [-20.925, 8.353, 5.5], [-24.428, 12.769, 5.5], [0.008, 1.892, 5.596], [-4.657, 1.892, 5.596], [-8.16, 6.308, 5.596], [-12.825, 6.308, 5.596], [-17.49, 6.308, 5.596], [-20.993, 10.724, 5.596], [-1.134, 4.568, 6.088], [-5.799, 4.568, 6.088], [-10.464, 4.568, 6.088], [-13.966, 8.984, 6.088], [-18.632, 8.984, 6.088], [-23.296, 8.984, 6.088], [-2.438, 2.542, 6.096], [-7.103, 2.542, 6.096], [-10.606, 6.957, 6.096], [-15.271, 6.957, 6.096], [-19.936, 6.957, 6.096], [-23.438, 11.373, 6.096], [-3.408, 1.652, 7.583], [-6.91, 6.068, 7.583], [-11.575, 6.068, 7.583], [-16.24, 6.068, 7.583], [-19.743, 10.483, 7.583], [-24.408, 10.483, 7.583], [-3.527, 4.048, 7.799], [-8.192, 4.048, 7.799], [-11.695, 8.464, 7.799], [-16.36, 8.464, 7.799], [-21.025, 8.464, 7.799], [-24.528, 12.88, 7.799], [-1.152, 2.288, 8.24], [-5.818, 2.288, 8.24], [-9.32, 6.704, 8.24], [-13.985, 6.704, 8.24], [-18.65, 6.704, 8.24], [-22.153, 11.119, 8.24], [-1.281, 4.683, 8.431], [-5.946, 4.683, 8.431], [-10.611, 4.683, 8.431], [-14.114, 9.098, 8.431], [-18.779, 9.098, 8.431], [-23.444, 9.098, 8.431], [-2.239, 3.793, 9.803], [-6.902, 3.79, 9.813], [-10.398, 8.205, 9.8], [-15.056, 8.205, 9.808], [-19.716, 8.21, 9.803], [-23.234, 12.627, 9.822], [-3.538, 1.776, 10.005], [-7.033, 6.19, 10.008], [-11.698, 6.188, 10.021], [-16.354, 6.188, 10.018], [-19.854, 10.61, 10.018], [-24.539, 10.61, 10.016], [-0.004, 4.438, 10.436], [-4.664, 4.435, 10.427], [-9.317, 4.432, 10.424], [-12.813, 8.842, 10.444], [-17.472, 8.847, 10.434], [-22.147, 8.85, 10.439], [-1.294, 2.423, 10.64], [-5.954, 2.42, 10.645], [-9.45, 6.827, 10.637], [-14.101, 6.824, 10.678], [-18.76, 6.829, 10.672], [-22.263, 11.254, 10.649], [-2.273, 1.55, 12.107], [-5.756, 5.946, 12.125], [-10.398, 5.934, 12.101], [-15.07, 5.932, 12.095], [-18.558, 10.357, 12.075], [-23.205, 10.366, 11.957], [-2.405, 3.92, 12.146], [-7.053, 3.92, 12.162], [-10.54, 8.318, 12.149], [-15.222, 8.325, 12.156], [-19.873, 8.34, 12.154], [-23.374, 12.738, 12.195], [-0.05, 2.173, 12.654], [-4.697, 2.185, 12.639], [-8.184, 6.582, 12.653], [-12.856, 6.575, 12.789], [-17.518, 6.586, 12.793], [-20.977, 10.984, 12.747], [-0.129, 4.595, 12.722], [-4.749, 4.577, 12.712], [-9.403, 4.564, 12.7], [-12.955, 8.98, 12.714], [-17.598, 9.005, 12.706], [-22.253, 8.979, 12.716], [-36.396, 17.352, 14.991], [-33.284, 15.122, 15.507], [-28.992, 16.444, 15.358], [-25.821, 13.061, 15.198], [-22.365, 14.693, 14.515], [-18.729, 12.527, 14.972], [-41.087, 16.788, 14.989], [-38.555, 15.546, 16.201], [-34.0, 17.662, 17.034], [-30.752, 14.486, 17.022], [-26.524, 15.596, 16.965], [-23.298, 12.829, 17.101], [-19.77, 15.318, 16.276], [-42.214, 19.517, 16.044], [-38.966, 19.013, 19.345], [-35.798, 15.859, 19.345], [-31.467, 17.12, 19.345], [-28.299, 13.966, 19.345], [-23.968, 15.228, 19.345], [-20.8, 12.074, 19.345], [-17.632, 8.92, 19.345], [-36.466, 18.382, 20.958], [-33.298, 15.228, 20.958], [-28.968, 16.49, 20.958], [-25.799, 13.336, 20.958], [-21.469, 14.597, 20.958], [-18.3, 11.443, 20.958], [-40.797, 17.12, 20.958], [-38.298, 16.49, 23.356], [-33.967, 17.751, 23.356], [-30.799, 14.597, 23.356], [-26.468, 15.859, 23.356], [-23.3, 12.705, 23.356], [-18.969, 13.966, 23.356], [-41.466, 19.644, 23.356], [-38.966, 19.013, 24.969], [-35.798, 15.859, 24.969], [-31.467, 17.12, 24.969], [-28.299, 13.966, 24.969], [-23.968, 15.228, 24.969], [-20.8, 12.074, 24.969], [-17.632, 8.92, 24.969]]}, "work_of_adhesion_is_capped": "The calculated work to part is larger than the metal's own work of cohesion, so the work of adhesion is the latter. The work to part is the interface's, and a margin of under about 0.1 J/m² doesn't settle which would break first.", "notes_on_the_results": {"warnings": ["The first layer's atoms have moved sideways against one another by 0.7 Å in rms, so that layer has turned or rearranged under the rest of the film, and the results are for that structure. In PET-MAD this placing takes 1.06 J/m² to part, against a median of 1.30 for all 16."]}, "run_times": ["search of a film's placings with PET-MAD (138 atoms): 256 s on 16 vCPUs (Intel Xeon).", "r²SCAN+rVV10 relaxation of a slab, 5 runs (42 to 138 atoms): 31 to 430 s each on 16 vCPUs (AMD EPYC)."]}